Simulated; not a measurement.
{"material": "amorphous SiO₂/largely crystalline HfO₂ with an oxide layer of 50% In and 50% Li, at 3.6×10¹⁴ cations/cm²", "family": "thinner and thicker dipole layers between amorphous silica and largely crystalline hafnia", "design": {"dopant": "Li", "codopant": "In", "share": 50, "cations": 4}, "added_cations_1e14_per_cm2": {"In": 1.81, "Li": 1.81}, "method": "Learned potentials made this structure. NEP89 quenched the two films, and PET-MAD relaxed them, and then, with every mass set to 25 u, melted the middle of the stack at 5000 K, held it at 3200 K for 4.5 ps, cooled it to 1400 K in 9 ps and then to 100 K, and relaxed it. r²SCAN at 500 eV (PAW, Γ point, dipole correction) then relaxed it for up to 12 steps, towards 0.12 eV/Å. Atoms tagged 0 stayed where the potentials put them, and those tagged 2 moved as one body. The undoped stacks' and crystalline oxides' values were calculated beforehand in the DFT code, with the same PAW files. A threshold shift is the vacuum step of a blank, which is the same stack with a layer of HfO₂, less this stack's. The blank's layer has as many cations as this one. What HSE06 adds to the blank is taken from a blank with eight. No cell was tested for whether bonds still join the silica to the hafnia.", "check_against_measurements": "At this dose the method failed its check. With La, Al and Y, mean shifts from the blank were 0.165 V off, where predicting no shift gives 0.166, though the three came out in the measured order. From the stack with no layer, which wasn't the check's zero, they were 0.05 V off. The measured values were interpolated or scaled from other doses, and the other elements and quantities are unchecked at this one. No measured shift was compared for In. No measured shift was compared for Li.", "limits": "There is no silicon channel, gate metal or fixed charge, and the layer was put at the interface by hand. The potentials have no explicit long-range electrostatics. PET-MAD's energies favour large dipoles more than r²SCAN's do, so it probably exaggerates differences between layers. The slab's free faces can set its gap. The melt's height is fixed by an assumed volume for each oxide, which the added thickness mostly repeats.", "note": "This is one small glass. Its step scatters from glass to glass by 0.6 to 1.2 V, depending on the layer, so only the mean of many is a prediction. A state's shares are as the DFT code divides it among the atoms, and another division would give other shares.", "zero_of_the_shifts": "The blank only adds HfO₂ to HfO₂, which should shift nothing, yet its vacuum step lies 0.21 ± 0.05 V from that of the stack with no layer, for an unknown cause. So the zero of these shifts is unsure by about that much, and those from the blank were mostly more negative than the measured ones.", "threshold_shift_of_all_cells_V": {"mean": -0.477, "standard_error": 0.083, "cells": 128, "mean_from_the_stack_with_no_layer": -0.264}, "r2SCAN": {"vacuum_step_hafnia_less_silica_eV": -1.101, "slab_gap_eV": 3.478, "highest_filled_state_shares": {"Si": 0.0, "O": 0.96, "Hf": 0.03, "In": 0.01, "Li": 0.0}, "lowest_empty_state_shares": {"Si": 0.02, "O": 0.55, "Hf": 0.21, "In": 0.2, "Li": 0.02}, "threshold_shift_V": -0.051, "largest_force_left_eV_per_angstrom": 0.089, "dopants": {"In": {"effective_coordination_number": 5.27, "oxygen_bond_angstrom": 2.152, "share_of_its_oxygens_on_Si": 0.2, "share_of_its_oxygens_on_Hf": 0.9}, "Li": {"effective_coordination_number": 3.94, "oxygen_bond_angstrom": 2.027, "share_of_its_oxygens_on_Si": 0.62, "share_of_its_oxygens_on_Hf": 0.75}}, "Si_O_Si_bridges": 43, "oxygens_on_one_Si": 11, "O_O_bonds": 0}, "structure_from_the_learned_potentials": {"cell_angstrom": [10.5, 10.5, 28.0], "elements": "Si O O O O Si O Si O O O O O O O O Si O O O O Si Si O Si Si Si Si O O O O O O O O O Si O O O Si Si O O O Si O Si Si Si Si O O Si O O O O O O O Si Si O O Si Si O Si O O Hf O O O Hf O O Hf O Hf Hf Hf O O O Hf Hf Hf O O O O O O O O O O O Hf O Hf Hf O O O Hf Hf O Hf O Hf O O O O O Hf Hf O O O O O Hf O O O O Hf Hf O Hf O O O O O O O Hf Hf O In In Li Li O O O", "tags": "11111001100110100000000001110111011111111100100110011011011010110000000121211111112121121212121212212222112111111121222221222111221221112222122211111111", "positions_angstrom": [[2.522, 9.783, 11.23], [6.812, 4.549, 12.105], [9.196, 7.324, 13.769], [2.352, 8.206, 10.908], [3.922, 10.385, 10.632], [8.188, 0.898, 7.078], [1.486, 5.811, 5.429], [5.783, 0.554, 13.169], [1.523, 4.537, 13.718], [5.612, 6.841, 7.426], [10.018, 4.666, 8.688], [8.485, 3.477, 10.443], [7.529, 3.057, 14.255], [2.063, 1.444, 8.049], [8.612, 9.34, 10.808], [3.98, 1.221, 6.1], [5.26, 0.381, 6.671], [0.76, 6.857, 7.744], [5.217, 0.581, 8.272], [10.128, 4.132, 6.182], [8.543, 2.496, 7.405], [6.962, 6.324, 8.224], [1.515, 7.2, 6.338], [6.756, 0.891, 6.266], [4.861, 9.972, 9.38], [1.858, 6.719, 11.254], [9.735, 2.449, 10.761], [8.413, 10.434, 12.036], [9.312, 0.175, 6.104], [8.667, 9.94, 13.565], [8.635, 6.157, 11.199], [2.954, 6.069, 12.215], [3.102, 7.544, 6.552], [0.491, 6.725, 12.103], [6.896, 0.496, 12.02], [2.221, 10.079, 12.784], [6.227, 9.364, 9.957], [1.109, 3.133, 13.059], [1.393, 0.024, 10.356], [10.366, 1.803, 9.406], [6.706, 5.439, 9.597], [3.824, 2.766, 13.553], [1.259, 4.335, 6.143], [4.125, 8.691, 8.687], [1.645, 5.788, 9.96], [7.865, 5.227, 7.359], [2.407, 1.551, 6.419], [9.214, 4.82, 13.264], [7.649, 4.468, 13.54], [0.943, 5.465, 8.566], [9.067, 4.085, 7.437], [7.731, 9.174, 9.424], [0.596, 2.145, 14.262], [0.387, 9.993, 7.968], [9.52, 6.3, 12.573], [1.913, 1.286, 16.852], [1.448, 0.438, 5.723], [9.326, 1.217, 11.713], [4.035, 4.345, 13.721], [7.754, 7.709, 8.657], [0.318, 3.267, 11.656], [8.077, 10.421, 8.423], [7.7, 4.881, 10.76], [2.852, 5.631, 13.806], [0.643, 8.482, 5.786], [5.111, 9.277, 6.347], [0.287, 9.986, 6.345], [4.492, 8.036, 7.23], [2.027, 2.975, 5.685], [0.948, 0.635, 8.969], [1.867, 4.512, 7.646], [2.529, 2.374, 12.65], [8.41, 9.66, 21.032], [8.929, 6.224, 18.776], [4.529, 9.653, 22.519], [8.069, 2.58, 18.978], [1.038, 1.392, 18.702], [6.395, 0.693, 14.714], [3.408, 9.99, 15.483], [2.459, 6.175, 17.095], [8.417, 9.684, 18.97], [4.751, 7.974, 18.517], [0.575, 0.898, 22.129], [1.928, 0.536, 14.483], [7.295, 0.911, 20.749], [0.823, 7.326, 17.302], [6.9, 5.642, 14.373], [5.826, 0.906, 22.143], [4.557, 8.506, 14.786], [3.167, 6.144, 21.038], [3.707, 7.748, 16.706], [1.72, 9.646, 22.557], [5.988, 6.544, 17.817], [4.529, 6.148, 22.52], [5.325, 3.864, 16.237], [1.721, 6.143, 22.557], [6.392, 8.41, 15.434], [6.974, 6.16, 22.571], [1.724, 2.645, 22.556], [3.249, 6.343, 18.876], [4.579, 4.403, 20.555], [0.577, 7.896, 22.134], [4.575, 0.901, 20.557], [0.576, 4.396, 22.133], [3.631, 2.604, 17.053], [5.048, 1.974, 12.899], [4.532, 2.655, 22.512], [3.475, 2.076, 14.996], [6.804, 2.324, 15.945], [9.707, 8.22, 18.389], [2.533, 4.234, 16.702], [6.913, 0.622, 18.571], [5.511, 1.718, 17.491], [9.092, 4.187, 18.442], [9.822, 0.91, 20.545], [2.822, 2.415, 18.906], [9.826, 7.905, 20.55], [4.579, 7.896, 20.56], [9.779, 9.66, 22.503], [5.826, 4.406, 22.145], [8.412, 6.159, 21.038], [1.927, 6.527, 14.976], [7.297, 7.908, 20.752], [6.975, 2.657, 22.565], [6.972, 9.657, 22.562], [0.514, 9.93, 18.373], [6.463, 5.462, 16.318], [5.926, 9.525, 18.242], [2.048, 0.896, 20.741], [9.78, 6.154, 22.511], [7.918, 0.787, 16.741], [8.41, 2.66, 21.034], [3.165, 9.647, 21.04], [3.264, 9.449, 18.891], [7.88, 9.662, 15.369], [0.824, 9.63, 15.36], [9.824, 4.408, 20.549], [2.053, 7.895, 20.748], [7.297, 4.413, 20.754], [2.049, 4.396, 20.743], [0.11, 3.039, 17.951], [9.783, 2.656, 22.505], [5.828, 7.903, 22.147], [3.165, 2.648, 21.035], [4.215, 6.649, 14.231], [0.153, 7.696, 15.123], [2.176, 9.449, 17.131], [5.35, 5.629, 13.063], [0.878, 3.059, 16.052], [4.97, 9.67, 13.21], [7.928, 4.168, 16.765], [9.027, 8.418, 16.472]]}, "structure_after_r2SCAN": {"cell_angstrom": [10.5, 10.5, 28.0], "elements": "Si O O O O Si O Si O O O O O O O O Si O O O O Si Si O Si Si Si Si O O O O O O O O O Si O O O Si Si O O O Si O Si Si Si Si O O Si O O O O O O O Si Si O O Si Si O Si O O Hf O O O Hf O O Hf O Hf Hf Hf O O O Hf Hf Hf O O O O O O O O O O O Hf O Hf Hf O O O Hf Hf O Hf O Hf O O O O O Hf Hf O O O O O Hf O O O O Hf Hf O Hf O O O O O O O Hf Hf O In In Li Li O O O", "tags": "11111001100110100000000001110111011111111100100110011011011010110000000121211111112121121212121212212222112111111121222221222111221221112222122211111111", "positions_angstrom": [[2.516, 9.733, 11.205], [6.824, 4.436, 12.065], [9.167, 7.197, 13.788], [2.328, 8.159, 10.876], [3.918, 10.357, 10.633], [8.188, 0.898, 7.078], [1.486, 5.811, 5.429], [5.798, 0.346, 13.129], [1.569, 4.39, 13.671], [5.612, 6.841, 7.426], [10.018, 4.666, 8.688], [8.495, 3.44, 10.397], [7.553, 2.873, 14.171], [2.063, 1.444, 8.049], [8.661, 9.276, 10.762], [3.98, 1.221, 6.1], [5.26, 0.381, 6.671], [0.76, 6.857, 7.744], [5.217, 0.581, 8.272], [10.128, 4.132, 6.182], [8.543, 2.496, 7.405], [6.962, 6.324, 8.224], [1.515, 7.2, 6.338], [6.756, 0.891, 6.266], [4.861, 9.972, 9.38], [1.854, 6.676, 11.267], [9.726, 2.405, 10.739], [8.456, 10.346, 12.002], [9.312, 0.175, 6.104], [8.772, 9.824, 13.503], [8.626, 6.101, 11.199], [2.963, 6.044, 12.229], [3.102, 7.544, 6.552], [0.488, 6.664, 12.127], [6.921, 0.33, 11.997], [2.232, 9.98, 12.766], [6.231, 9.356, 9.937], [1.143, 2.988, 13.017], [1.394, 0.008, 10.35], [10.354, 1.783, 9.377], [6.71, 5.425, 9.587], [3.84, 2.584, 13.478], [1.259, 4.335, 6.143], [4.125, 8.691, 8.687], [1.637, 5.75, 9.97], [7.865, 5.227, 7.359], [2.407, 1.551, 6.419], [9.231, 4.7, 13.216], [7.676, 4.3, 13.489], [0.943, 5.465, 8.566], [9.067, 4.085, 7.437], [7.736, 9.166, 9.411], [0.638, 1.998, 14.223], [0.387, 9.993, 7.968], [9.512, 6.205, 12.569], [1.945, 1.074, 16.782], [1.448, 0.438, 5.723], [9.302, 1.172, 11.676], [4.065, 4.165, 13.608], [7.754, 7.709, 8.657], [0.326, 3.183, 11.636], [8.077, 10.421, 8.423], [7.699, 4.83, 10.733], [2.902, 5.462, 13.773], [0.643, 8.482, 5.786], [5.111, 9.277, 6.347], [0.287, 9.986, 6.345], [4.492, 8.036, 7.23], [2.027, 2.975, 5.685], [0.948, 0.635, 8.969], [1.867, 4.512, 7.646], [2.545, 2.24, 12.561], [8.461, 9.402, 20.979], [8.967, 5.974, 18.718], [4.58, 9.395, 22.465], [8.105, 2.331, 18.923], [1.085, 1.144, 18.652], [6.45, 0.474, 14.653], [3.452, 9.795, 15.444], [2.514, 5.959, 17.05], [8.46, 9.429, 18.918], [4.81, 7.745, 18.475], [0.626, 0.64, 22.076], [1.938, 0.36, 14.496], [7.346, 0.653, 20.695], [0.858, 7.069, 17.273], [6.94, 5.459, 14.348], [5.878, 0.648, 22.089], [4.61, 8.306, 14.757], [3.218, 5.886, 20.984], [3.757, 7.548, 16.673], [1.772, 9.388, 22.503], [6.013, 6.302, 17.752], [4.581, 5.889, 22.466], [5.357, 3.603, 16.155], [1.773, 5.885, 22.503], [6.445, 8.233, 15.378], [7.026, 5.901, 22.517], [1.776, 2.386, 22.502], [3.292, 6.103, 18.826], [4.631, 4.145, 20.501], [0.629, 7.638, 22.08], [4.627, 0.643, 20.504], [0.628, 4.138, 22.079], [3.69, 2.363, 16.994], [5.056, 1.76, 12.857], [4.584, 2.397, 22.458], [3.486, 1.896, 14.925], [6.872, 2.097, 15.874], [9.741, 7.967, 18.34], [2.606, 4.016, 16.662], [6.971, 0.386, 18.509], [5.573, 1.482, 17.422], [9.124, 3.935, 18.388], [9.874, 0.652, 20.492], [2.874, 2.156, 18.845], [9.878, 7.646, 20.496], [4.631, 7.637, 20.507], [9.831, 9.401, 22.45], [5.877, 4.148, 22.091], [8.464, 5.901, 20.984], [1.982, 6.363, 14.938], [7.349, 7.649, 20.699], [7.026, 2.399, 22.511], [7.023, 9.399, 22.508], [0.564, 9.692, 18.32], [6.474, 5.207, 16.265], [5.974, 9.29, 18.182], [2.1, 0.638, 20.688], [9.832, 5.896, 22.458], [7.974, 0.549, 16.673], [8.462, 2.402, 20.98], [3.217, 9.389, 20.986], [3.314, 9.207, 18.856], [7.962, 9.446, 15.29], [0.859, 9.417, 15.328], [9.875, 4.15, 20.495], [2.104, 7.636, 20.694], [7.348, 4.155, 20.7], [2.1, 4.137, 20.689], [0.152, 2.797, 17.916], [9.834, 2.398, 22.452], [5.879, 7.645, 22.093], [3.216, 2.389, 20.981], [4.293, 6.415, 14.267], [0.196, 7.485, 15.096], [2.232, 9.217, 17.095], [5.392, 5.465, 13.021], [0.957, 2.866, 16.04], [4.992, 9.456, 13.16], [7.956, 3.921, 16.711], [9.071, 8.207, 16.431]]}, "run_times": ["melt and quench of 2 cells with the learned potential PET-MAD, 64 runs (152 atoms): 3,425 to 6,943 s each on 4 vCPUs (AMD EPYC, Intel Xeon).", "r²SCAN relaxation, 128 runs (152 atoms): 103 to 882 s each on 16 vCPUs (AMD EPYC, Intel Xeon).", "HSE06 single point, 4 runs (152 atoms): 341 to 690 s each on 16 vCPUs (AMD EPYC, Intel Xeon)."]}